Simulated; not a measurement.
{"formula": "Sc5Pd4Ge6", "space_group": "Immm", "property": "electric field gradients and quadrupole couplings", "method": {"name": "r²SCAN", "program": "our DFT code", "known_error": "In our tests on 74 crystals, 83 quadrupole couplings of various elements lay typically 10% from the measured ones, and within 25% four times in five, though small ones can be far off."}, "notes": ["The gradients are for atoms at rest. Vzz is the tensor's principal value of largest size. A coupling is the size of eQVzz/h, for the isotope's tabulated quadrupole moment Q (Stone, IAEA, INDC(NDS)-0833, 2021). A site's number counts its element's sites in the structure's order.", "The gradient at Pd is what is left of large parts that cancel. In our repeats of gradients over 0.3 × 10²¹ V/m² that passed our other checks, our DFT code's and VASP's sizes differed by over a quarter at 3 of 36 sites of Pd and 12 of 55 of Pt."], "caution": "Some of these results are doubtful; see the notes after them.", "values": {"sites": {"Sc1": {"Vzz_1e21_V_per_m2": -1.81, "asymmetry": 0.86, "Vzz_axis": "along a", "isotope": "45Sc", "quadrupole_coupling_size_MHz": 9.64, "highest_NQR_line_MHz": 1.9}, "Sc2": {"Vzz_1e21_V_per_m2": 1.77, "asymmetry": 0.07, "Vzz_axis": "along a", "isotope": "45Sc", "quadrupole_coupling_size_MHz": 9.4, "highest_NQR_line_MHz": 2.01}, "Sc3": {"Vzz_1e21_V_per_m2": -0.16, "asymmetry": 0.58, "Vzz_axis": "along a", "isotope": "45Sc", "quadrupole_coupling_size_MHz": 0.85, "highest_NQR_line_MHz": 0.176}, "Pd": {"Vzz_1e21_V_per_m2": 5.08, "asymmetry": 0.32, "isotope": "105Pd", "quadrupole_coupling_size_MHz": 81.1, "highest_NQR_line_MHz": 23.9}, "Ge1": {"Vzz_1e21_V_per_m2": 6.3, "asymmetry": 0.32, "isotope": "73Ge", "quadrupole_coupling_size_MHz": 29.9, "highest_NQR_line_MHz": 4.94}, "Ge2": {"Vzz_1e21_V_per_m2": 6.51, "asymmetry": 0.65, "isotope": "73Ge", "quadrupole_coupling_size_MHz": 30.8, "highest_NQR_line_MHz": 4.96}}}, "structure": {"cell": {"a": 4.033, "b": 9.775, "c": 13.33}, "sites": [["Sc", "2a", 0, 0, 0], ["Sc", "4h", 0, 0.1695, 0.5], ["Sc", "4i", 0, 0, 0.269], ["Pd", "8l", 0, 0.2689, 0.1702], ["Ge", "4j", 0.5, 0, 0.4081], ["Ge", "8l", 0, 0.3744, 0.3588]], "relaxed_in": "r²SCAN", "starting_structure": "a calculated one, made by putting other elements into a structure from the Materials Project or the Crystallography Open Database and relaxing it with the learned potential PET-OMat"}, "ground_state": {"method": "r²SCAN", "program": "our DFT code", "energy_above_hull_meV_per_atom": 0, "magnetic_order": "none"}, "notes_on_the_results": {"notes": ["At Pd, Ge1 and Ge2, a coarser mesh of k-points may change the gradient by up to a quarter, or by 0.04 × 10²¹ V/m² where it is small.", "Where the asymmetry is near 1, Vzz's sign and axis say little."]}, "run_times": {"this_property": ["Our DFT code, r²SCAN single point with electric field gradients, 2 runs (15 atoms): 17 s (375 k-points) and 20 s (768 k-points) on 16 vCPUs (AMD EPYC)."]}}